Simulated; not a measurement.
{"formula": "Mn3Ge", "space_group": "I4/mmm", "property": "electric field gradients and quadrupole couplings", "method": {"name": "r²SCAN", "program": "dft", "known_error": "In our tests on 74 crystals, none a known magnet or with a U, 83 quadrupole couplings lay typically 10% from the measured ones, but small ones can be far off, and in four salts with nearly degenerate d orbitals Fe's Mössbauer splittings were mostly 1.6 to 3 times too large."}, "notes": ["The gradients are for atoms at rest. Vzz is the tensor's principal value of largest size. A coupling is the size of eQVzz/h, for the isotope's tabulated quadrupole moment Q (Stone, IAEA, INDC(NDS)-0833, 2021). A site's number counts its element's sites in the structure's order.", "The gradients are those of the magnetic state, whose order, uneven filling of the orbitals or slight distortion can give a site a gradient or an asymmetry that the structure's symmetry forbids. Where it makes a site's atoms differ, the largest is given. An NQR line leaves out the hyperfine field of that order, which would split it.", "The remaining notes are on the crystal's structure and ground state.", "r²SCAN can give a metal moments that are too large, or that the real one lacks, and can choose the wrong order.", "r²SCAN's large moments on Mn made several metals' volumes over 5% too large in our tests."], "caution": "Some of these results are doubtful; see the notes after them.", "structure": {"cell": {"a": 3.754, "c": 7.286}, "sites": [["Mn", "2a", 0, 0, 0], ["Mn", "4d", 0, 0.5, 0.25], ["Ge", "2b", 0, 0, 0.5]], "relaxed_in": "r²SCAN", "starting_structure": "a calculated one from the Open Quantum Materials Database"}, "values": {"sites": {"Mn1": {"Vzz_1e21_V_per_m2": -3.12, "asymmetry": 0.0, "Vzz_axis": "along c", "isotope": "55Mn", "quadrupole_coupling_size_MHz": 24.9, "highest_NQR_line_MHz": 7.46}, "Mn2": {"Vzz_1e21_V_per_m2": 3.17, "asymmetry": 0.0, "Vzz_axis": "along c", "isotope": "55Mn", "quadrupole_coupling_size_MHz": 25.3, "highest_NQR_line_MHz": 7.58}, "Ge": {"Vzz_1e21_V_per_m2": -1.45, "asymmetry": 0.0, "isotope": "73Ge", "quadrupole_coupling_size_MHz": 6.89, "highest_NQR_line_MHz": 1.15}}}, "ground_state": {"method": "r²SCAN", "program": "dft", "energy_above_hull_meV_per_atom": 0, "magnetic_order": "ferrimagnetic"}, "notes_on_the_results": {"notes": ["By Löwdin's projections, Mn1's d orbitals hold 5.61 electrons, and dxy + dx²−y² − (dxz + dyz)/2 − dz² is +0.01, with z along the axis of Vzz; Mn2's d orbitals hold 5.91 electrons, and dxy + dx²−y² − (dxz + dyz)/2 − dz² is +0.12, with z along the axis of Vzz. These counts move charge from anions to cations, so they compare only between sites with like neighbours, and to about 0.03 electron. A positive imbalance makes Vzz more positive, but uneven p orbitals, which aren't counted, often outweigh it.", "At Ge, a coarser mesh of k-points may change the gradient by up to a quarter, or by 0.04 × 10²¹ V/m² where it is small."]}, "run_times": {"this_property": ["r²SCAN single point with electric field gradients, 2 runs (4 atoms, spin-polarised): 24 s (7,776 k-points) and 50 s (21,296 k-points) on 16 vCPUs (AMD EPYC).", "r²SCAN single point (4 atoms, 4,500 k-points, spin-polarised): 74 s on 4 vCPUs (AMD EPYC).", "Together these used 25 vCPU-minutes."]}}